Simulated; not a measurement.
{"formula": "Cs3LiMg2Br8", "space_group": "P-3m1", "property": "orbital make-up of the electronic states", "method": {"name": "r²SCAN+rVV10, with Löwdin's projections of the states", "program": "our DFT code", "known_error": "In our tests on 61 crystals, our DFT code and VASP agreed within 0.05 eV on a centre and 1 point on a share nine times in ten, but another choice of orbitals often changes a share by 10 to 60% of itself, and typically moves a centre by 0.1 eV, or by 0.3 for an early metal's d and 0.7 for a metal's p."}, "notes": ["Our DFT code projects the states on free atoms' orbitals, made orthogonal by Löwdin's method, and our own script averages over energy, so counts and shares are approximate.", "A shell's centre is the mean energy of the middle 80% of its filled states, over all its element's atoms, and its marks are the means around their 10% and 90% points. Its count includes its share of the bonds, so a formally empty shell has one too.", "Energies are from the valence-band top, and states are counted down to −17 eV. A shell may have gaps between its marks, so its centre is a mean and needn't be a level. Weight in a distant band can pull a mark far out, and the centre too.", "The shares of the highest filled and the lowest empty state are means over any states that are degenerate with them. Those within 0.3 eV can differ, since a flatter band nearby can outweigh that state.", "The empty d shell of Cs isn't projected on, so the other atoms' shares take in part of that weight.", "These states are calculated without spin–orbit coupling, which would split Br 4p and Cs 5p.", "The remaining notes are on the crystal's structure and ground state.", "The gap of a halide in r²SCAN+rVV10 is typically 25 to 35% too narrow, by our tests."], "caution": "Some of these results are doubtful; see the notes after them.", "values": {"filled_shells": {"Cs 5p": {"electrons_per_atom": 6.0, "centre_eV": -6.38, "lower_mark_eV": -6.5, "upper_mark_eV": -6.3}, "Br 4p": {"electrons_per_atom": 5.8, "centre_eV": -0.96, "lower_mark_eV": -2.3, "upper_mark_eV": -0.2}}, "shares_within_0.3_eV_of_the_valence_band_top_percent": {"Br 4p": 99, "the rest": 1}, "shares_within_0.3_eV_of_the_conduction_band_bottom_percent": {"Br 4p": 4, "the rest": 96}, "shares_of_the_highest_filled_state_percent": {"Br 4p": 100}, "shares_of_the_lowest_empty_state_percent": {"Br 4p": 2, "the rest": 98}}, "structure": {"cell": {"a": 7.584, "c": 9.892}, "sites": [["Cs", "1a", 0, 0, 0], ["Cs", "2d", "1/3", "2/3", 0.3751], ["Li", "1b", 0, 0, 0.5], ["Mg", "2d", "1/3", "2/3", 0.7824], ["Br", "2d", "1/3", "2/3", 0.0281], ["Br", "6i", 0.1612, 0.8388, 0.6764]], "relaxed_in": "r²SCAN+rVV10", "starting_structure": "a calculated one from the Alexandria database"}, "ground_state": {"method": "r²SCAN+rVV10", "program": "our DFT code", "energy_above_hull_meV_per_atom": 51, "magnetic_order": "none"}, "notes_on_the_results": {"notes": ["The highest energy at which Cs 5p holds most of the states is −6.24 eV, and the next band begins 2.85 eV above that.", "The rest of the states lies in shells that aren't named, such as most elements' outer s, or in no orbital, as between the atoms. At the conduction-band bottom it is so large that the named shells are a poor description. Most metals' empty p shells aren't projected on, so their neighbours' counts and shares take in part of that weight."]}, "run_times": {"this_property": ["Our DFT code, r²SCAN+rVV10 single point with density of states (14 atoms, 48 k-points, 486-point k-mesh for the density of states): 19 s on 16 vCPUs (Intel Xeon)."]}}